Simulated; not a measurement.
{"formula": "SrLaAl3O7", "space_group": "Cmm2", "property": "Seebeck coefficient against doping and temperature", "of": {"carriers": "holes"}, "method": {"name": "Boltzmann equation at a constant relaxation time, on HSE06's bands with spin–orbit coupling, as our own script fitted them to its levels and r²SCAN's", "program": "The DFT code and BoltzTraP2 26.3.1", "known_error": "In our only tests with gaps over 1 eV in r²SCAN, on three oxides and TiCoSb, whose gaps reach 2.2 eV, it fell short of all 14 measured coefficients, typically by a third."}, "notes": ["BoltzTraP2 interpolated the bands from 108 k-points that symmetry leaves distinct, and misses further points near the edges by about 2 meV.", "Each mass is that of one parabolic band with as many holes and the same conductivity or Seebeck coefficient.", "The values without an axis are for grains of all orientations side by side.", "While one sign of carrier conducts, the coefficient depends on how the relaxation time changes with energy, and not on its length. The second set of values has scattering in proportion to the density of states, which in doped crystals missed measurements by more, nearly always falling short, and sometimes had the wrong sign.", "Doping only moves the Fermi level in the static crystal's bands, which is crude at 10²¹ per cm³. Phonon drag and polarons are left out, and whether the crystal can be so doped or so heated isn't calculated.", "The remaining notes are on the crystal's structure and ground state.", "The gap in r²SCAN is typically 20 to 30% too narrow, by our tests."], "caution": "Some of these results are doubtful; see the notes after them.", "structure": {"cell": {"a": 11.126, "b": 11.202, "c": 5.23}, "sites": [["Sr", "4d", 0.161, 0, 0], ["La", "4e", 0, 0.3363, 0.0176], ["Al", "4c", 0.25, 0.25, 0.5092], ["Al", "4d", 0.357, 0, 0.547], ["Al", "4e", 0, 0.1431, 0.4715], ["O", "2a", 0, 0, 0.3463], ["O", "2b", 0, 0.5, 0.6904], ["O", "4d", 0.3664, 0, 0.215], ["O", "4e", 0, 0.1496, 0.8021], ["O", "8f", 0.1238, 0.2134, 0.3189], ["O", "8f", 0.2082, 0.3742, 0.6951]], "relaxed_in": "r²SCAN", "starting_structure": "a calculated one from the Materials Project"}, "values": {"net_doping_per_cm3": [1e+18, 1e+19, 1e+20, 1e+21], "seebeck_coefficient_microvolt_per_K": {"300 K": [736, 538, 341, 152], "600 K": [800, 602, 403, 206], "900 K": [837, 639, 441, 243]}, "seebeck_coefficient_with_scattering_by_density_of_states_microvolt_per_K": {"300 K": [653, 455, 264, 110], "600 K": [757, 559, 362, 171], "900 K": [807, 608, 410, 215]}, "seebeck_coefficient_by_axis_microvolt_per_K": {"a": {"300 K": [721, 523, 326, 135], "600 K": [808, 610, 412, 220], "900 K": [865, 666, 468, 274]}, "b": {"300 K": [689, 491, 295, 112], "600 K": [803, 605, 408, 223], "900 K": [871, 673, 475, 283]}, "c": {"300 K": [750, 552, 354, 161], "600 K": [798, 600, 401, 201], "900 K": [825, 627, 428, 228]}}, "conductivity_over_relaxation_time_1e18_per_ohm_m_s": {"300 K": [0.0043, 0.043, 0.42, 3.7], "600 K": [0.0028, 0.028, 0.28, 2.5], "900 K": [0.002, 0.02, 0.2, 1.9]}, "conductivity_over_relaxation_time_by_axis_1e18_per_ohm_m_s": {"a": {"300 K": [0.0019, 0.019, 0.19, 1.5], "600 K": [0.0012, 0.012, 0.12, 1.0], "900 K": [0.00091, 0.0091, 0.09, 0.86]}, "b": {"300 K": [0.002, 0.02, 0.19, 1.3], "600 K": [0.0011, 0.011, 0.1, 0.92], "900 K": [0.00083, 0.0083, 0.083, 0.78]}, "c": {"300 K": [0.009, 0.09, 0.89, 8.3], "600 K": [0.0062, 0.061, 0.61, 5.6], "900 K": [0.0042, 0.042, 0.42, 3.9]}}, "fermi_level_below_the_valence_band_top_eV": {"300 K": [-0.16, -0.1, -0.03, 0.04], "600 K": [-0.38, -0.26, -0.14, -0.01], "900 K": [-0.62, -0.44, -0.26, -0.08]}, "conductivity_mass_in_electron_masses": {"300 K": [6.5, 6.5, 6.6, 7.6], "600 K": [10, 10, 10, 11], "900 K": [14, 14, 14, 15]}, "seebeck_mass_in_electron_masses": {"300 K": [6.6, 6.6, 6.6, 6.2], "600 K": [5.4, 5.4, 5.3, 5.1], "900 K": [4.8, 4.8, 4.8, 4.6]}, "highest_power_factor_over_relaxation_time_1e10_W_per_m_K2_s": {"300 K": 8.8, "600 K": 11, "900 K": 11}, "doping_at_that_power_factor_per_cm3": {"300 K": 7e+20, "600 K": 1e+21, "900 K": 1e+21}, "seebeck_coefficient_at_that_power_factor_microvolt_per_K": {"300 K": 180, "600 K": 206, "900 K": 243}, "gap_of_these_bands_eV": 6.08}, "ground_state": {"method": "r²SCAN", "program": "dft", "energy_above_hull_meV_per_atom": 2, "magnetic_order": "none"}, "notes_on_the_results": {"notes": ["The holes are so heavy that they may hop rather than move in bands, which the calculation assumes.", "The bands are r²SCAN's, corrected by a fit to HSE06's own levels at 50 k-points. Near the edges the fit misses a point that is left out of it by about 11 meV, on average.", "The bands have a gap of 6.08 eV, against a gap of 5.09 eV in r²SCAN with spin–orbit coupling. HSE06 places f bands only roughly, so these results would be unreliable if the narrow f bands of La lay near a band edge, which this calculation doesn't tell.", "Within 0.3 eV of their top, the valence bands have maxima at the zone-boundary point k = (0, 1, 0.5) (one valley), at the zone-boundary point k = (0, 1, 0.5) (one valley, 0.03 eV lower), at the zone-boundary point k = (0, 0, 0.5) (one valley, 0.18 eV lower), at a point near k = (0.46, 0, 0.5) (2 valleys, in one spin–orbit branch, 0.19 eV lower) and further off at other points. Here k is in the reciprocal axes of the conventional cell. Valleys with a barrier of under 15 meV between them count as one. Where the coupling parts the spins, a valley that is named for a point may lie beside it.", "The highest power factor is sought among the dopings of 10¹⁷ to 10²¹ per cm³ that give the coefficient the carriers' own sign, and leave the Fermi level within 0.5 eV of the gap. At 600 and 900 K it is still rising at one of those limits."]}, "run_times": {"this_property": ["r²SCAN+SOC single point with band energies, 6 runs (24 atoms, 24 k-points): from 29 s (bands at 4 k-points) to 2.4 min (bands at 71 k-points) on 16 vCPUs (Intel Xeon), summing to 6.5 min.", "Gaussian-process model of a hybrid's correction to the bands, 4 runs: 1 to 2 s each on 4 vCPUs (AMD EPYC), summing to 6 s.", "HSE06+SOC single point with band energies, 4 runs (24 atoms, 16 k-points, light settings): from 3.4 min (bands at 9 k-points) to 4.9 min (bands at 12 k-points) on 32 vCPUs (Intel Xeon), summing to 17 min.", "BoltzTraP2, band interpolation and Boltzmann transport (24 atoms, 40 bands, 108 irreducible k-points): 5 s on 4 vCPUs (AMD EPYC).", "BoltzTraP2, band interpolation and search for valleys (24 atoms, 40 bands, 108 irreducible k-points): 2 s on 4 vCPUs (AMD EPYC).", "Together these used 11 vCPU-hours."]}}